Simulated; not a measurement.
{"formula": "CaSeO4", "space_group": "Cmce", "property": "large polarons", "method": {"name": "r²SCAN, by Fröhlich's model and Feynman's solution of it, from the band masses, the Born charges and the vibrations at Γ", "program": "dft", "known_error": "In our tests on six simple semiconductors and halides, the electrons' coupling lay within 20% of the value that follows from measurements in five (listed by Devreese, arXiv:cond-mat/0004497) and was half of it in CuCl (whose measured phonon we took from memory), and holes, edges of d or f bands and compounds of Pb, Bi or Po weren't tested."}, "notes": ["Spin–orbit coupling is left out. Where the edge is made of the p, d or f levels of Se, it can change a mass severalfold, and the other values change with the mass.", "Masses are in electron masses, at the polar phonons' energy from each band edge, and α is the Fröhlich coupling. The model leaves out short-range forces, which can trap a carrier whatever its α.", "Here k is in the reciprocal vectors of the cell that is given.", "The remaining notes are on the crystal's structure and ground state.", "The gap in r²SCAN is typically 20 to 30% too narrow, by our tests."], "values": {"electron_frohlich_coupling": 2.65, "electron_polaron_binding_meV": 151, "electron_polaron_mass_m_e": 0.98, "hole_frohlich_coupling": 6.65, "hole_polaron_binding_meV": null, "hole_polaron_mass_m_e": null, "mean_longitudinal_polar_phonon_meV": 55}, "structure": {"cell": {"a": 7.204, "b": 14.414, "c": 6.376}, "sites": [["Ca", "8f", 0, 0.1247, 0.1204], ["Se", "8f", 0, 0.1233, 0.6165], ["O", "8f", 0, 0.0389, 0.7899], ["O", "8f", 0, 0.2184, 0.759], ["O", "16g", 0.1786, 0.1192, 0.4563]], "relaxed_in": "r²SCAN", "starting_structure": "a calculated one from the Materials Project"}, "ground_state": {"method": "r²SCAN", "program": "dft", "energy_above_hull_meV_per_atom": 0, "magnetic_order": "none"}, "notes_on_the_results": {"notes": ["ε∞ is 2.84 and ε₀ is 7.29, and 1/ε∞ − 1/ε₀, as a mean over directions, is 0.215. The longitudinal polar modes that screen most lie between 29 and 117 meV. One mean stands for them only roughly.", "Electrons, at Γ: the conductivity mass is 0.57, and α uses ⟨√m⟩² = 0.58. Summed over the polar modes, α is 2.65, and with a mean phonon of 55 meV the length √(ħ/2mω) is 11.0 Å. The polaron is bound by 151 meV, and its mass is 0.98.", "Holes, at the zone-boundary point k = (0, 1, 0): the conductivity mass is 3.4, and α uses ⟨√m⟩² = 3.7. Summed over the polar modes, α is 6.65, and with a mean phonon of 55 meV the length √(ħ/2mω) is 4.3 Å. The polaron is bound by 420 meV, and its mass is 63. By direction and band, the masses run from about 2.1 to 6.3 or more, so one mass stands for them only roughly. The polaron's binding and mass count as no value, since so strongly coupled a carrier may well trap itself and hop, which a large polaron's model doesn't describe. Another valley at a point near k = (0, 0, 0.44), 0.06 eV further from the gap, is left out."]}, "run_times": {"this_property": ["r²SCAN DFPT Γ-point phonons, permittivity and Born charges with their ground state (24 atoms, 36 k-points, 36-point k-mesh for the density and further k-points of its own for the field's response): 42 s on 16 vCPUs (AMD EPYC).", "r²SCAN single point with band energies, 2 runs (24 atoms, 36 k-points, bands at 56 k-points): 11 to 13 s each on 16 vCPUs (AMD EPYC).", "r²SCAN single point with band energies, 3 runs (24 atoms, 36 k-points): from 15 s to 17 s (both of those: bands at 14 k-points) on 4 vCPUs (AMD EPYC), summing to 48 s.", "Together these used 21 vCPU-minutes."]}}